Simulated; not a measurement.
{"subject": "A step of wet etching: the Si–O bond of Si(OH)₂F–OSiH₃, attacked in water by water, with 3 further water molecules", "context": "The cluster is a free molecule that stands for one site of SiO₂, with no lattice to hold it. The etchant is met in rinses and every aqueous bath. Clusters and etchants are crossed systematically, so this needn't be a workable etch, and one step's rate isn't a film's etch rate.", "cluster_smiles": "O[Si:1](O)(F)[O:2][SiH3]", "etchant_smiles": "[OH2:3]", "numbered_atoms": "1 is the centre, 2 leaves it, and 3 or an atom like it attacks. Protons on N, O, S and halogens are free to move, so the names are of the starting forms.", "total_charge": 0, "method": {"search": "A learned potential (OrbMol-v2), with a correction for the solvent that we fitted to DFT, searched at random for the complexes, intermediates and saddles, with protons passing directly or by way of the other molecules. It kept only paths on which the named etchant breaks the named bond, though a water may bind the centre too, and which leave the cluster's other bonds whole. So an attack by another of the molecules, on another bond or on a capping group may be faster. Most of that search ran on a quicker network that we taught to copy the potential, which then refined the lowest. All structures are closed shells, so no path by way of radicals, or of the solid's own electrons and holes, was searched.", "structures_and_vibrations": "B3LYP-D4 in PySCF, in a C-PCM continuum of water with SMD's radii (but at least 2 Å for metals), then converged the lowest candidates, followed each saddle downhill to both its ends by relaxations in short steps, and gave the vibrations, by differences of its forces. Its basis is def2-SVP on H to F, and def2-TZVP on heavier atoms without the main groups' f functions, with diffuse functions on N, chalcogens and halogens. Every structure, vibration and energy here is from DFT or beyond. ", "energies": "Final energies are single points by PySCF, in the def2-TZVPD basis with density fitting, in SMD's continuum of water at 25 °C, with SMD18's radii for Br and I and at least 2 Å for each metal. Elements past Kr have def2's scalar-relativistic core potentials, and there is no other relativity, no spin–orbit coupling and no counterpoise correction. The second continuum is C-PCM, with 1.2 times the van der Waals radii (1.32 Å for H, and at least 2.4 Å for metals) and no surface tensions. The values in a vacuum are on the same structures. There most ions with two or more negative charges don't bind their last electrons, which only the basis holds in. CCSD(T) is a composite estimate of its basis limit in a vacuum, with ωB97M-V's solvation energy added: Hartree–Fock in quadruple zeta, MP2's correlation extrapolated from triple and quadruple zeta (both by PySCF), and Psi4's DLPNO-CCSD(T) less its local MP2 in triple zeta, with its normal cut-offs, but for a tight one on pairs and looser ones on triples. The bases are jun-cc-pV(n+d)Z for H, B to F and Al to Cl, cc-pwCVnZ for the d block, and aug-cc-pwCVnZ less its highest diffuse shell for the heavier p block, with core potentials from Cu on. The d block's outer cores and the heavier p block's d shells are correlated, and other cores are frozen. On 14 small reactions of ours, the local approximation was 0.014 eV (0.6% of their mean size) from canonical CCSD(T) on average, and at most 0.04 eV (3%), and bound every complex a little too weakly.", "charges_and_bond_orders": "Charges, Wiberg's bond orders (both in intrinsic atomic orbitals) and frontier levels are ωB97M-V's in SMD. Atoms are numbered by their lines in that point's own structure, and angles are in degrees.", "free_energies": "A free energy adds to each method's energy the zero-point and thermal terms of a rigid rotor and harmonic oscillator, with Grimme's free-rotor entropy for soft modes, at 1 mol/L. Each state is the lowest arrangement that was found for it, with no symmetry number or entropy of conformers, so values are for one bond. Changes of conformer and of hydrogen bonds, the moves of protons away from an intermediate's centre or within the reactants' and products' complexes, and a metal's uptake of water are all taken to be fast.", "barriers_and_rates": "The barrier is the largest rise in free energy along the path, from the separate reactants, their complex, or any intermediate that is reached before that rise's top. B3LYP-D4, with estimated thermal terms, judges which minima off the path are so reached. But where such a minimum seemed deep enough to raise the barrier, and its way in lay within about 30 kJ/mol of that top, ωB97M-V at 25 °C settles it for all methods. Every method's barrier is along the path that is lowest by ωB97M-V, which needn't be its own lowest. Rates are Eyring's, with no tunnelling or recrossing. The continuum is that of pure water at 25 °C at every temperature, which is a rough stand-in for a hot or concentrated bath, and its own entropy is counted in the energy. Bringing molecules together costs a gas's entropy here, so a barrier from the separate reactants probably grows too fast with temperature, by roughly 15 kJ/mol in 100 K, and these rates give no reliable activation energy."}, "known_errors": "These calculations missed their check against measurements, in every method. On 31 measured rates of molecules in water, ωB97M-V's barriers are 13 kJ/mol (17%) off on average, which is over a hundredfold in rate. It orders 49 of 53 clearly different pairs of molecules' rates rightly, but its differences are about as far off as the measured ones are large. Against 19 etch rates of Si, Ge and their compounds, each taken as one site's barrier, it's 27 kJ/mol (30%) off, and orders only 16 of 21 clear pairs rightly, so it doesn't predict selectivities. Its 22 activation energies are 30 kJ/mol (51%) too low on average. No molecule tested an oxidation, fluoride's attack on Si, or any bond of Si or Ge but Si–O, and nothing tested HfO₂, ZrO₂, a low-k film or any III–V compound but AlN. For Si–O bonds, ωB97M-V's barriers are 13 kJ/mol (19%) too high on average for four methylsiloxanes with H₃O⁺ and OH⁻, but 30 (30%) too low against six etch rates of silica. In our own tests, three new searches in place of the one, with an earlier and less thorough way of following them up, moved 102 barriers by 4 kJ/mol (6%) on average, 13 of them by over 10, and by at most 26. Converging and vibrating the structures again in a triple-zeta basis on every atom moved 21 smaller cases' barriers by 1.2 kJ/mol (1.4%) on average, and by at most 4. The forces leave out the grid's response. Adding it, on a finer grid, moved 34 structures' free energies by 0.3 kJ/mol on average (0.4% of a typical barrier), and by at most 3.", "separate_reactants": {"about": "The zero of every level is the cluster alone at 1 mol/L, and the etchant together with its waters at 13.8 mol/L, which is pure water's 55.3 shared among such clusters, each in the continuum.", "cluster": {"centre": "Si2", "centre's_charge": 2.03, "centre's_neighbours": [{"atoms": "Si2–O5", "group": "O(Si), which leaves", "length_ang": 1.601, "bond_order": 0.75, "charge": -1.02, "hydrogen_bonds_accepted": 0}, {"atoms": "Si2–O1", "group": "OH", "length_ang": 1.622, "bond_order": 0.77, "charge": -0.91, "hydrogen_bonds_accepted": 0, "angle_from_the_leaving_atom": 113}, {"atoms": "Si2–O3", "group": "OH", "length_ang": 1.62, "bond_order": 0.77, "charge": -0.91, "hydrogen_bonds_accepted": 0, "angle_from_the_leaving_atom": 109}, {"atoms": "Si2–F4", "group": "F", "length_ang": 1.611, "bond_order": 0.62, "charge": -0.59, "hydrogen_bonds_accepted": 0, "angle_from_the_leaving_atom": 107}], "highest_filled_eV": -11.373, "lowest_empty_eV": 0.613, "imaginary_modes_counted_as_real_per_cm": ["38i"]}, "etchant_with_its_waters": {"molecules": "4 H₂O", "highest_filled_eV": -11.552}}, "mechanism": "associative: the centre takes a new group, and the bond breaks afterwards", "lowest_path_found": [{"point": "the reactants' complex", "molecules": "Si₂H₅O₃F + 4 H₂O", "free_energy_at_25_C_kJ_per_mol": {"ωB97M-V": 9.4, "PBE0-D3(BJ)": 3.1, "r²SCAN-D4": 2.4, "LC-ωPBE-D3(BJ)": 9.2, "CCSD(T)": 13.0, "ωB97M-V in C-PCM": 11.3}, "energy_without_thermal_terms_by_ωB97M-V_kJ_per_mol": -45.5, "centre": "Si2", "centre's_charge": 2.0, "centre's_neighbours": [{"atoms": "Si2–O5", "group": "O(Si), which leaves", "length_ang": 1.612, "bond_order": 0.74, "charge": -1.02, "hydrogen_bonds_accepted": 0}, {"atoms": "Si2–O1", "group": "OH", "length_ang": 1.616, "bond_order": 0.8, "charge": -0.94, "hydrogen_bonds_accepted": 0, "angle_from_the_leaving_atom": 114}, {"atoms": "Si2–O3", "group": "OH", "length_ang": 1.624, "bond_order": 0.77, "charge": -0.92, "hydrogen_bonds_accepted": 1, "angle_from_the_leaving_atom": 109}, {"atoms": "Si2–F4", "group": "F", "length_ang": 1.61, "bond_order": 0.62, "charge": -0.59, "hydrogen_bonds_accepted": 0, "angle_from_the_leaving_atom": 105}]}, {"point": "saddle 1", "what": "Between the two ends of its descents, Si2–O9 forms.", "unstable_mode_per_cm": "123i", "that_mode_mostly_changes": ["Si2–O9"], "free_energy_at_25_C_kJ_per_mol": {"ωB97M-V": 33.7, "PBE0-D3(BJ)": 39.2, "r²SCAN-D4": 33.0, "LC-ωPBE-D3(BJ)": 39.2, "CCSD(T)": 39.0, "ωB97M-V in C-PCM": 38.6}, "energy_without_thermal_terms_by_ωB97M-V_kJ_per_mol": -22.6, "centre": "Si2", "centre's_charge": 1.94, "centre's_neighbours": [{"atoms": "Si2–O5", "group": "O(Si), which leaves", "length_ang": 1.638, "bond_order": 0.69, "charge": -1.03, "hydrogen_bonds_accepted": 0}, {"atoms": "Si2–O1", "group": "OH", "length_ang": 1.646, "bond_order": 0.74, "charge": -0.91, "hydrogen_bonds_accepted": 0, "angle_from_the_leaving_atom": 118}, {"atoms": "Si2–O3", "group": "OH", "length_ang": 1.632, "bond_order": 0.78, "charge": -0.93, "hydrogen_bonds_accepted": 0, "angle_from_the_leaving_atom": 117}, {"atoms": "Si2–F4", "group": "F", "length_ang": 1.656, "bond_order": 0.55, "charge": -0.62, "hydrogen_bonds_accepted": 0, "angle_from_the_leaving_atom": 99}, {"atoms": "Si2–O9", "group": "OH₂", "length_ang": 2.236, "bond_order": 0.23, "charge": -0.75, "hydrogen_bonds_accepted": 0, "angle_from_the_leaving_atom": 81}]}, {"point": "intermediate 1", "what": "an adduct", "molecules": "Si₂H₇O₄F + 3 H₂O", "free_energy_at_25_C_kJ_per_mol": {"ωB97M-V": 26.2, "PBE0-D3(BJ)": 27.9, "r²SCAN-D4": 22.1, "LC-ωPBE-D3(BJ)": 25.8, "CCSD(T)": 33.1, "ωB97M-V in C-PCM": 30.1}, "energy_without_thermal_terms_by_ωB97M-V_kJ_per_mol": -27.6, "centre": "Si2", "centre's_charge": 1.92, "centre's_neighbours": [{"atoms": "Si2–O5", "group": "O(Si), which leaves", "length_ang": 1.654, "bond_order": 0.68, "charge": -1.03, "hydrogen_bonds_accepted": 0}, {"atoms": "Si2–O1", "group": "OH", "length_ang": 1.678, "bond_order": 0.68, "charge": -0.89, "hydrogen_bonds_accepted": 1, "angle_from_the_leaving_atom": 117}, {"atoms": "Si2–O3", "group": "OH", "length_ang": 1.662, "bond_order": 0.73, "charge": -0.92, "hydrogen_bonds_accepted": 0, "angle_from_the_leaving_atom": 122}, {"atoms": "Si2–F4", "group": "F", "length_ang": 1.715, "bond_order": 0.5, "charge": -0.64, "hydrogen_bonds_accepted": 0, "angle_from_the_leaving_atom": 93}, {"atoms": "Si2–O7", "group": "OH₂", "length_ang": 1.86, "bond_order": 0.41, "charge": -0.72, "hydrogen_bonds_accepted": 0, "angle_from_the_leaving_atom": 87}], "imaginary_modes_counted_as_real_per_cm": ["36i"]}, {"point": "saddle 2", "what": "Between the two ends of its descents, H20 moves from O9 to O10.", "unstable_mode_per_cm": "358i", "that_mode_mostly_changes": ["O9–H20", "O10–H20"], "free_energy_at_25_C_kJ_per_mol": {"ωB97M-V": 46.8, "PBE0-D3(BJ)": 42.8, "r²SCAN-D4": 34.0, "LC-ωPBE-D3(BJ)": 44.6, "CCSD(T)": 57.4, "ωB97M-V in C-PCM": 53.5}, "energy_without_thermal_terms_by_ωB97M-V_kJ_per_mol": -12.5, "note": "By ωB97M-V, with the thermal terms, it lies under a neighbouring minimum, and so is no barrier from that side.", "centre": "Si2", "centre's_charge": 1.92, "centre's_neighbours": [{"atoms": "Si2–O5", "group": "O(Si), which leaves", "length_ang": 1.684, "bond_order": 0.64, "charge": -1.01, "hydrogen_bonds_accepted": 1}, {"atoms": "Si2–O1", "group": "OH", "length_ang": 1.671, "bond_order": 0.72, "charge": -0.92, "hydrogen_bonds_accepted": 0, "angle_from_the_leaving_atom": 118}, {"atoms": "Si2–O3", "group": "OH", "length_ang": 1.679, "bond_order": 0.69, "charge": -0.88, "hydrogen_bonds_accepted": 1, "angle_from_the_leaving_atom": 117}, {"atoms": "Si2–F4", "group": "F", "length_ang": 1.74, "bond_order": 0.48, "charge": -0.64, "hydrogen_bonds_accepted": 0, "angle_from_the_leaving_atom": 91}, {"atoms": "Si2–O9", "group": "OH", "length_ang": 1.789, "bond_order": 0.5, "charge": -0.8, "hydrogen_bonds_accepted": 1, "angle_from_the_leaving_atom": 93}], "other_changing_bonds": [{"atoms": "O9–H20", "length_ang": 1.262, "bond_order": 0.37}, {"atoms": "O10–H20", "length_ang": 1.159, "bond_order": 0.47}]}, {"point": "intermediate 2", "what": "an adduct", "molecules": "Si₂H₆O₄F⁻ + H₃O⁺ + 2 H₂O", "free_energy_at_25_C_kJ_per_mol": {"ωB97M-V": 47.5, "PBE0-D3(BJ)": 42.9, "r²SCAN-D4": 34.3, "LC-ωPBE-D3(BJ)": 45.8, "CCSD(T)": 57.8, "ωB97M-V in C-PCM": 52.3}, "energy_without_thermal_terms_by_ωB97M-V_kJ_per_mol": -14.5, "centre": "Si2", "centre's_charge": 1.91, "centre's_neighbours": [{"atoms": "Si2–O5", "group": "O(Si), which leaves", "length_ang": 1.667, "bond_order": 0.67, "charge": -1.03, "hydrogen_bonds_accepted": 0}, {"atoms": "Si2–O1", "group": "OH", "length_ang": 1.687, "bond_order": 0.67, "charge": -0.88, "hydrogen_bonds_accepted": 1, "angle_from_the_leaving_atom": 118}, {"atoms": "Si2–O3", "group": "OH", "length_ang": 1.684, "bond_order": 0.68, "charge": -0.88, "hydrogen_bonds_accepted": 1, "angle_from_the_leaving_atom": 122}, {"atoms": "Si2–F4", "group": "F", "length_ang": 1.745, "bond_order": 0.47, "charge": -0.65, "hydrogen_bonds_accepted": 0, "angle_from_the_leaving_atom": 91}, {"atoms": "Si2–O9", "group": "OH", "length_ang": 1.776, "bond_order": 0.52, "charge": -0.83, "hydrogen_bonds_accepted": 1, "angle_from_the_leaving_atom": 91}]}, {"point": "saddle 3", "what": "Between the two ends of its descents, H21 moves from O9 to O5.", "unstable_mode_per_cm": "529i", "that_mode_mostly_changes": ["O5–H21", "O9–H21"], "free_energy_at_25_C_kJ_per_mol": {"ωB97M-V": 50.0, "PBE0-D3(BJ)": 46.7, "r²SCAN-D4": 39.3, "LC-ωPBE-D3(BJ)": 45.9, "CCSD(T)": 61.4, "ωB97M-V in C-PCM": 54.0}, "energy_without_thermal_terms_by_ωB97M-V_kJ_per_mol": -4.3, "centre": "Si2", "centre's_charge": 1.92, "centre's_neighbours": [{"atoms": "Si2–O5", "group": "O(Si), which leaves", "length_ang": 1.823, "bond_order": 0.44, "charge": -0.92, "hydrogen_bonds_accepted": 1}, {"atoms": "Si2–O1", "group": "OH", "length_ang": 1.669, "bond_order": 0.71, "charge": -0.92, "hydrogen_bonds_accepted": 0, "angle_from_the_leaving_atom": 88}, {"atoms": "Si2–O3", "group": "OH", "length_ang": 1.67, "bond_order": 0.7, "charge": -0.91, "hydrogen_bonds_accepted": 0, "angle_from_the_leaving_atom": 87}, {"atoms": "Si2–F4", "group": "F", "length_ang": 1.721, "bond_order": 0.5, "charge": -0.65, "hydrogen_bonds_accepted": 0, "angle_from_the_leaving_atom": 180}, {"atoms": "Si2–O10", "group": "OH", "length_ang": 1.681, "bond_order": 0.67, "charge": -0.88, "hydrogen_bonds_accepted": 1, "angle_from_the_leaving_atom": 89}], "other_changing_bonds": [{"atoms": "O5–H21", "length_ang": 1.21, "bond_order": 0.41}, {"atoms": "O9–H21", "length_ang": 1.204, "bond_order": 0.42}]}, {"point": "intermediate 3", "what": "an adduct", "molecules": "Si₂H₇O₄F + 3 H₂O", "free_energy_at_25_C_kJ_per_mol": {"ωB97M-V": 49.7, "PBE0-D3(BJ)": 50.5, "r²SCAN-D4": 45.1, "LC-ωPBE-D3(BJ)": 48.5, "CCSD(T)": 58.2, "ωB97M-V in C-PCM": 50.6}, "energy_without_thermal_terms_by_ωB97M-V_kJ_per_mol": -9.2, "centre": "Si2", "centre's_charge": 1.93, "centre's_neighbours": [{"atoms": "Si2–O5", "group": "OH(Si), which leaves", "length_ang": 1.879, "bond_order": 0.38, "charge": -0.85, "hydrogen_bonds_accepted": 0}, {"atoms": "Si2–O1", "group": "OH", "length_ang": 1.662, "bond_order": 0.72, "charge": -0.92, "hydrogen_bonds_accepted": 0, "angle_from_the_leaving_atom": 87}, {"atoms": "Si2–O3", "group": "OH", "length_ang": 1.663, "bond_order": 0.7, "charge": -0.9, "hydrogen_bonds_accepted": 0, "angle_from_the_leaving_atom": 85}, {"atoms": "Si2–F4", "group": "F", "length_ang": 1.701, "bond_order": 0.52, "charge": -0.64, "hydrogen_bonds_accepted": 0, "angle_from_the_leaving_atom": 179}, {"atoms": "Si2–O7", "group": "OH", "length_ang": 1.673, "bond_order": 0.68, "charge": -0.88, "hydrogen_bonds_accepted": 1, "angle_from_the_leaving_atom": 87}]}, {"point": "saddle 4", "what": "Between the two ends of its descents, Si2–O5 breaks.", "unstable_mode_per_cm": "137i", "that_mode_mostly_changes": ["Si2–O5"], "free_energy_at_25_C_kJ_per_mol": {"ωB97M-V": 51.7, "PBE0-D3(BJ)": 53.8, "r²SCAN-D4": 48.6, "LC-ωPBE-D3(BJ)": 54.8, "CCSD(T)": 60.0, "ωB97M-V in C-PCM": 55.2}, "energy_without_thermal_terms_by_ωB97M-V_kJ_per_mol": -6.9, "centre": "Si2", "centre's_charge": 1.95, "centre's_neighbours": [{"atoms": "Si2–O5", "group": "OH(Si), which leaves", "length_ang": 2.221, "bond_order": 0.22, "charge": -0.88, "hydrogen_bonds_accepted": 0}, {"atoms": "Si2–O1", "group": "OH", "length_ang": 1.642, "bond_order": 0.74, "charge": -0.9, "hydrogen_bonds_accepted": 0, "angle_from_the_leaving_atom": 80}, {"atoms": "Si2–O3", "group": "OH", "length_ang": 1.651, "bond_order": 0.72, "charge": -0.88, "hydrogen_bonds_accepted": 1, "angle_from_the_leaving_atom": 83}, {"atoms": "Si2–F4", "group": "F", "length_ang": 1.642, "bond_order": 0.57, "charge": -0.62, "hydrogen_bonds_accepted": 0, "angle_from_the_leaving_atom": 179}, {"atoms": "Si2–O8", "group": "OH", "length_ang": 1.648, "bond_order": 0.73, "charge": -0.89, "hydrogen_bonds_accepted": 1, "angle_from_the_leaving_atom": 84}]}, {"point": "the products' complex", "molecules": "SiH₃O₃F + SiH₄O + 3 H₂O", "free_energy_at_25_C_kJ_per_mol": {"ωB97M-V": 21.7, "PBE0-D3(BJ)": 14.5, "r²SCAN-D4": 13.4, "LC-ωPBE-D3(BJ)": 21.7, "CCSD(T)": 26.0, "ωB97M-V in C-PCM": 23.5}, "energy_without_thermal_terms_by_ωB97M-V_kJ_per_mol": -30.4, "centre": "Si2", "centre's_charge": 2.0, "centre's_neighbours": [{"atoms": "Si2–O5", "group": "OH(Si), which leaves", "length_ang": 3.617, "bond_order": 0, "charge": -0.9, "hydrogen_bonds_accepted": 1}, {"atoms": "Si2–O1", "group": "OH", "length_ang": 1.612, "bond_order": 0.81, "charge": -0.94, "hydrogen_bonds_accepted": 0}, {"atoms": "Si2–O3", "group": "OH", "length_ang": 1.614, "bond_order": 0.79, "charge": -0.94, "hydrogen_bonds_accepted": 0}, {"atoms": "Si2–F4", "group": "F", "length_ang": 1.61, "bond_order": 0.62, "charge": -0.59, "hydrogen_bonds_accepted": 0}, {"atoms": "Si2–O10", "group": "OH", "length_ang": 1.641, "bond_order": 0.72, "charge": -0.89, "hydrogen_bonds_accepted": 1}]}], "barrier": {"at_25_C_kJ_per_mol": {"ωB97M-V": 51.7, "PBE0-D3(BJ)": 53.8, "r²SCAN-D4": 48.6, "LC-ωPBE-D3(BJ)": 54.8, "CCSD(T)": 61.4, "ωB97M-V in C-PCM": 55.2}, "range_over_the_methods_kJ_per_mol": 12.8, "that_range_as_percent_of_ωB97M-V's_barrier": 25, "by_ωB97M-V_it_runs": "from the separate reactants to saddle 4", "its_parts_by_ωB97M-V_kJ_per_mol": {"energy_in_a_vacuum": -8.1, "the_continuum": 1.2, "zero_point_energy": 10.5, "thermal_enthalpy": -3.3, "minus_T_times_entropy": 51.5}, "the_same_rise_by_the_structures'_B3LYP-D4_kJ_per_mol": 59.2}, "rates": [{"celsius": 25, "barrier_by_ωB97M-V_kJ_per_mol": 51.7, "log10_of_the_rate_per_second_in_pure_water": {"ωB97M-V": 3.7, "PBE0-D3(BJ)": 3.4, "r²SCAN-D4": 4.3, "LC-ωPBE-D3(BJ)": 3.2, "CCSD(T)": 2.0, "ωB97M-V in C-PCM": 3.1}}, {"celsius": 80, "barrier_by_ωB97M-V_kJ_per_mol": 61.4, "log10_of_the_rate_per_second_in_pure_water": {"ωB97M-V": 3.8, "PBE0-D3(BJ)": 3.5, "r²SCAN-D4": 4.2, "LC-ωPBE-D3(BJ)": 3.3, "CCSD(T)": 2.3, "ωB97M-V in C-PCM": 3.3}}, {"celsius": 160, "barrier_by_ωB97M-V_kJ_per_mol": 75.6, "log10_of_the_rate_per_second_in_pure_water": {"ωB97M-V": 3.8, "PBE0-D3(BJ)": 3.6, "r²SCAN-D4": 4.2, "LC-ωPBE-D3(BJ)": 3.5, "CCSD(T)": 2.5, "ωB97M-V in C-PCM": 3.4}}], "another_path": {"mechanism": "associative: the centre takes a new group, and the bond breaks afterwards", "points": ["the reactants' complex", "saddle 1", "intermediate 1", "saddle 2", "intermediate 2", {"point": "saddle 5", "what": "Between the two ends of its descents, Si2–O5 breaks and H17 moves from O7 to O5.", "unstable_mode_per_cm": "531i", "that_mode_mostly_changes": ["O7–H17", "O5–H17"], "free_energy_at_25_C_kJ_per_mol": {"ωB97M-V": 65.4, "PBE0-D3(BJ)": 63.3, "r²SCAN-D4": 55.2, "LC-ωPBE-D3(BJ)": 64.5, "CCSD(T)": 74.8, "ωB97M-V in C-PCM": 74.6}, "energy_without_thermal_terms_by_ωB97M-V_kJ_per_mol": 9.8, "centre": "Si2", "centre's_charge": 1.92, "centre's_neighbours": [{"atoms": "Si2–O5", "group": "OH(Si), which leaves", "length_ang": 1.92, "bond_order": 0.39, "charge": -0.91, "hydrogen_bonds_accepted": 0}, {"atoms": "Si2–O1", "group": "OH", "length_ang": 1.667, "bond_order": 0.7, "charge": -0.91, "hydrogen_bonds_accepted": 0, "angle_from_the_leaving_atom": 90}, {"atoms": "Si2–O3", "group": "OH", "length_ang": 1.685, "bond_order": 0.67, "charge": -0.89, "hydrogen_bonds_accepted": 1, "angle_from_the_leaving_atom": 85}, {"atoms": "Si2–F4", "group": "F", "length_ang": 1.695, "bond_order": 0.51, "charge": -0.65, "hydrogen_bonds_accepted": 0, "angle_from_the_leaving_atom": 177}, {"atoms": "Si2–O10", "group": "OH", "length_ang": 1.65, "bond_order": 0.74, "charge": -0.93, "hydrogen_bonds_accepted": 0, "angle_from_the_leaving_atom": 91}], "other_changing_bonds": [{"atoms": "O5–H17", "length_ang": 1.179, "bond_order": 0.44}, {"atoms": "O7–H17", "length_ang": 1.241, "bond_order": 0.39}]}, "the products' complex"], "barrier_at_25_C_kJ_per_mol": {"ωB97M-V": 65.4, "PBE0-D3(BJ)": 63.3, "r²SCAN-D4": 55.2, "LC-ωPBE-D3(BJ)": 64.5, "CCSD(T)": 74.8, "ωB97M-V in C-PCM": 74.6}}, "net_reaction": {"about": "That bond's reaction with the neutral reagent, between separate molecules in the continuum with no explicit water, each at 1 mol/L but for water, which is pure. Against eight measured equilibria, ωB97M-V's net reactions are 28 kJ/mol (109%) too favourable for the four in which HF replaces a borate's OH, and 6 (47%) off on average for the rest.", "smiles": "O + O[Si](O)(F)O[SiH3] >> O[SiH3] + O[Si](O)(O)F", "free_energy_at_25_C_kJ_per_mol": {"ωB97M-V": 3.5, "PBE0-D3(BJ)": 3.8, "r²SCAN-D4": 2.5, "LC-ωPBE-D3(BJ)": 5.3, "CCSD(T)": 6.0, "ωB97M-V in C-PCM": 4.3}, "energy_without_thermal_terms_by_ωB97M-V_kJ_per_mol": 18.3}, "starts_in_the_search": 10751, "series": ["Si–OSiH₃, with OH or F on the centre, in which what changes is the number of F groups on the centre", "Si(OH)₂F–OSiH₃ with each etchant"], "structures_ang": {"the separate cluster": ["O -0.941 -0.602 2.108", "Si -0.196 0.343 1.020", "O 1.367 0.497 1.417", "F -0.907 1.789 1.046", "O -0.298 -0.211 -0.478", "Si 0.208 -0.415 -2.037", "H -1.900 -0.738 2.070", "H 1.624 0.772 2.311", "H -0.472 0.583 -2.893", "H -0.159 -1.785 -2.459", "H 1.676 -0.231 -2.105"], "the reactants' complex": ["O -1.733 0.417 -1.333", "Si -0.628 -0.711 -1.679", "O -0.370 -1.754 -0.462", "F -1.203 -1.509 -2.953", "O 0.789 -0.118 -2.165", "Si 2.003 0.993 -2.066", "O -1.875 0.990 1.269", "O -2.166 -1.733 1.472", "O 1.736 -1.050 1.239", "O 0.722 1.431 1.798", "H -1.840 0.710 -0.384", "H -1.063 -1.840 0.261", "H 2.285 1.499 -3.428", "H 3.208 0.334 -1.511", "H 1.590 2.110 -1.183", "H -2.436 1.700 1.617", "H -0.936 1.221 1.515", "H -1.827 -2.096 2.306", "H -2.156 -0.753 1.588", "H 2.588 -1.076 0.778", "H 1.080 -1.391 0.591", "H 1.078 2.058 1.149", "H 1.154 0.566 1.581"], "saddle 1": ["O -0.783 -2.430 1.465", "Si -0.571 -0.797 1.471", "O -1.666 0.191 0.772", "F -1.120 -0.601 3.021", "O 0.947 -0.215 1.664", "Si 1.830 0.665 2.738", "O 1.392 1.140 -1.499", "O -1.806 -1.308 -2.422", "O 0.219 -1.206 -0.580", "O -1.357 1.315 -1.725", "H -0.478 -1.355 -1.268", "H -1.553 -1.535 -3.329", "H 3.122 0.990 2.092", "H 2.078 -0.117 3.974", "H 1.121 1.920 3.089", "H 1.986 1.152 -2.265", "H -0.381 1.437 -1.748", "H 1.834 1.678 -0.823", "H -1.795 -0.326 -2.387", "H 0.738 -0.436 -0.904", "H -0.464 -2.892 0.678", "H -1.543 0.541 -0.140", "H -1.749 2.189 -1.873"], "intermediate 1": ["O 0.410 -0.820 1.270", "Si 0.854 0.629 0.549", "O 0.889 2.034 1.437", "F 2.522 0.326 0.809", "O 1.011 0.636 -1.097", "Si 2.182 0.209 -2.172", "O -0.951 0.995 0.285", "O -2.496 1.084 2.420", "O -2.178 -0.525 -1.451", "O -0.885 -2.654 -0.373", "H 1.160 -1.309 1.642", "H 1.752 2.221 1.833", "H 2.642 -1.181 -1.934", "H 1.584 0.297 -3.525", "H 3.343 1.129 -2.095", "H -1.529 1.032 1.105", "H -1.430 0.439 -0.412", "H -2.255 0.391 3.055", "H -2.390 1.915 2.912", "H -1.893 -0.345 -2.361", "H -1.748 -1.383 -1.203", "H -0.389 -2.060 0.238", "H -0.206 -3.062 -0.932"], "saddle 2": ["O 2.061 -1.049 -1.830", "Si 0.853 -0.909 -0.684", "O 0.977 -1.405 0.915", "F 0.227 -2.473 -1.122", "O -0.589 -0.178 -1.156", "Si -1.844 -0.801 -2.047", "O -1.626 1.952 0.356", "O 0.735 -0.012 3.263", "O 1.581 0.645 -0.179", "O 0.687 2.018 1.602", "H 1.988 -1.846 -2.375", "H 0.647 -2.304 1.057", "H -1.362 -1.381 -3.322", "H -2.608 -1.815 -1.285", "H -2.736 0.345 -2.343", "H -1.258 1.257 -0.237", "H -1.818 2.706 -0.223", "H 0.812 -0.593 2.466", "H -0.110 -0.252 3.675", "H 1.142 1.378 0.750", "H 1.858 1.211 -0.915", "H 0.636 1.366 2.367", "H -0.252 2.142 1.269"], "intermediate 2": ["O -1.204 -0.027 -0.994", "Si 0.329 -0.583 -0.564", "O 0.654 -1.021 1.029", "F -0.171 -2.221 -0.900", "O 1.492 -0.673 -1.755", "Si 1.927 -1.819 -2.853", "O -2.606 1.853 0.412", "O 0.153 0.438 3.296", "O 0.846 1.065 -0.149", "O -0.336 2.333 1.585", "H -1.790 -0.731 -1.309", "H 0.456 -1.953 1.207", "H 2.419 -3.053 -2.192", "H 0.803 -2.164 -3.759", "H 3.028 -1.243 -3.663", "H -3.282 1.406 0.945", "H -2.182 1.139 -0.130", "H -0.614 0.053 3.747", "H 0.343 -0.169 2.536", "H 0.223 1.813 0.795", "H 1.039 1.616 -0.921", "H -0.232 1.702 2.372", "H -1.294 2.238 1.264"], "saddle 3": ["O -0.888 -1.160 2.220", "Si -0.845 -1.584 0.606", "O 0.089 -2.853 0.054", "F -2.238 -2.584 0.757", "O 0.636 -0.535 0.443", "Si 1.988 -0.812 -0.501", "O 0.089 3.249 -0.325", "O -0.784 1.431 -2.113", "O 0.587 1.589 1.586", "O -1.619 -0.590 -0.506", "H -1.646 -1.529 2.695", "H -0.389 -3.684 -0.076", "H 2.855 -1.856 0.085", "H 2.718 0.479 -0.511", "H 1.599 -1.171 -1.882", "H 0.386 2.295 0.876", "H -0.187 2.622 -1.049", "H 0.900 3.675 -0.645", "H -0.120 1.082 -2.727", "H -0.141 1.610 2.229", "H 0.591 0.518 1.036", "H -1.052 0.661 -1.549", "H -2.530 -0.851 -0.703"], "intermediate 3": ["O 0.412 2.013 1.795", "Si -0.760 0.856 1.571", "O -2.277 1.266 1.029", "F -1.222 0.827 3.209", "O -0.290 0.884 -0.248", "Si -1.321 0.940 -1.588", "O -0.292 -0.750 1.574", "O -0.142 -2.434 -0.577", "O 2.303 -1.817 -1.580", "O 2.149 0.721 -0.773", "H 0.532 2.276 2.719", "H -2.964 1.329 1.707", "H -0.420 0.719 -2.741", "H -1.957 2.268 -1.692", "H -2.323 -0.138 -1.507", "H -0.382 -1.193 2.431", "H -0.218 -1.852 0.218", "H -0.232 -3.338 -0.240", "H 1.411 -2.114 -1.261", "H 2.267 -1.890 -2.546", "H 2.294 -0.219 -1.082", "H 2.686 0.826 0.028", "H 0.745 0.821 -0.444"], "saddle 4": ["O -1.864 1.105 1.651", "Si -1.465 0.212 0.332", "O -0.887 1.004 -0.996", "F -2.951 -0.087 -0.300", "O 0.565 0.609 1.140", "Si 0.964 1.516 2.485", "O 2.320 -0.529 -0.386", "O -1.047 -1.366 0.560", "O -0.540 -0.372 -3.411", "O 0.620 -2.222 -1.692", "H -2.809 1.266 1.792", "H -0.018 1.422 -0.898", "H 0.371 0.915 3.699", "H 2.443 1.500 2.590", "H 0.492 2.908 2.317", "H 1.778 -1.187 -0.898", "H 2.983 -1.053 0.089", "H -0.285 -1.519 1.137", "H -0.050 -2.169 -0.983", "H -1.389 -0.648 -3.787", "H 1.305 0.176 0.590", "H -0.774 0.175 -2.629", "H 0.240 -1.655 -2.404"], "the products' complex": ["O 0.355 -2.164 -0.364", "Si -0.846 -1.984 0.697", "O -1.954 -0.870 0.328", "F -1.608 -3.402 0.723", "O -1.027 1.065 -1.240", "Si -0.700 0.809 -2.848", "O 0.046 1.028 2.890", "O 2.297 -0.381 -0.426", "O 0.877 1.800 0.445", "O -0.334 -1.667 2.223", "H 1.101 -1.492 -0.404", "H -1.680 -0.124 -0.274", "H -1.760 -0.095 -3.346", "H -0.734 2.088 -3.601", "H 0.634 0.183 -3.024", "H -0.125 0.072 2.742", "H -0.814 1.401 3.140", "H 2.564 -0.223 -1.345", "H 0.570 1.593 1.370", "H 1.239 2.699 0.467", "H -0.313 1.440 -0.648", "H 1.874 0.463 -0.134", "H 0.338 -2.237 2.629"], "saddle 5": ["O 0.930 2.631 0.844", "Si 1.260 1.018 0.579", "O 1.824 0.503 -0.922", "F 2.841 1.233 1.149", "O -0.491 0.790 -0.175", "Si -1.287 1.831 -1.217", "O -1.178 -1.513 -0.455", "O -1.269 -1.847 2.206", "O 1.140 -2.102 -1.598", "O 0.934 -0.100 1.748", "H 0.008 2.908 0.935", "H 2.792 0.532 -0.980", "H -0.400 2.245 -2.328", "H -1.718 3.029 -0.458", "H -2.464 1.102 -1.737", "H -0.367 -1.919 -0.881", "H -0.836 -0.330 -0.303", "H -1.244 -1.858 0.472", "H -0.950 -2.620 2.698", "H 1.089 -2.213 -2.560", "H 1.441 -1.171 -1.457", "H -2.119 -1.616 2.615", "H 0.064 -0.533 1.827"]}, "run_times": ["search by a learned potential (OrbMol-v2) plus a model of solvation, 3 runs (11 to 23 atoms): 97 to 1,355 s each on 16 vCPUs (AMD EPYC).", "convergence of saddles, with the descents to their ends, by B3LYP-D4 in C-PCM water, in PySCF, 5 runs (23 atoms): 401 to 798 s each on 8 vCPUs (AMD EPYC).", "relaxation of the lowest candidates by B3LYP-D4 in C-PCM water, in PySCF, 5 runs (23 atoms): 244 to 407 s each on 8 vCPUs (AMD EPYC).", "vibrations by B3LYP-D4 in C-PCM water, in PySCF, 10 runs (23 atoms): 396 to 636 s each on 16 vCPUs (AMD EPYC).", "relaxation of the lowest candidates by B3LYP-D4 in C-PCM water, in PySCF, 5 runs (3 to 12 atoms): 17 to 236 s each on 4 vCPUs (AMD EPYC).", "vibrations by B3LYP-D4 in C-PCM water, in PySCF, 5 runs (3 to 12 atoms): 7 to 245 s each on 4 vCPUs (AMD EPYC, Intel Xeon).", "search by a learned potential (OrbMol-v2) plus a model of solvation, 3 runs (3 to 8 atoms): 10 to 142 s each on 4 vCPUs (AMD EPYC).", "def2-TZVPD single points in PySCF, in four functionals in SMD water, and in ωB97M-V also in C-PCM and a vacuum, 15 runs (3 to 23 atoms): 18 to 1,066 s each on 4 vCPUs (AMD EPYC, Intel Xeon)."]}